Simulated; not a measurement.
{"material": "amorphous Co₅₆Fe₂₃B₂₁", "nominal_atomic_percent": {"B": 21.0, "Co": 56.0, "Fe": 23.0}, "how_its_cells_were_made": "The learned potential PET-OMat-S 1.0 cooled 4 melts of about 100 atoms (starting temperature 2400 to 2800 K) at 66 to 77 K/ps, with its pressure corrected to DFT's, to 45% of their starting temperature, and then to 300 K in a few ps. VASP, in r²SCAN at one k-point, with collinear spin from a ferromagnetic start, then relaxed each glass's atoms and volume at 0 K. So fast a quench leaves more disorder than a real glass has, and the composition may really crystallise or unmix.", "cell": "Number 4 of 4. One cell's values scatter about the glass's.", "atoms_in_the_cell": {"B": 21, "Co": 57, "Fe": 23}, "structure": {"method": "A learned potential's quench, relaxed in r²SCAN by VASP.", "cubic_cell_side_angstrom": 10.029, "positions_angstrom": {"B": [[4.51, 6.24, 7.72], [6.15, 4.43, 2.92], [9.59, 0.82, 9.83], [7.25, 7.2, 6.31], [2.43, 3.32, 1.05], [7.69, 2.5, 7.7], [0.28, 3.15, 3.21], [4.23, 6.5, 9.46], [1.67, 8.42, 1.43], [3.96, 1.48, 2.94], [7.13, 5.82, 9.68], [3.27, 8.43, 6.39], [5.6, 9.23, 8.12], [0.71, 6.5, 3.93], [0.91, 1.56, 6.91], [2.66, 3.99, 5.75], [4.75, 2.32, 7.87], [0.38, 9.8, 6.49], [9.71, 1.29, 5.64], [7.05, 9.51, 1.5], [2.43, 6.62, 4.31]], "Co": [[5.98, 6.56, 4.6], [3.8, 8.14, 8.38], [9.62, 2.94, 8.69], [1.07, 0.41, 1.34], [1.53, 7.45, 7.76], [0.11, 9.15, 8.58], [7.62, 4.41, 8.32], [8.67, 0.69, 1.62], [6.08, 5.53, 6.72], [8.27, 8.53, 2.87], [3.54, 6.22, 5.9], [2.97, 1.94, 6.88], [3.15, 9.59, 2.45], [4.1, 4.1, 7.06], [4.97, 0.25, 4.12], [8.46, 5.57, 6.44], [6.34, 1.1, 8.12], [1.44, 1.46, 9.03], [9.55, 6.49, 2.21], [8.65, 2.31, 4.09], [5.64, 8.35, 2.57], [7.3, 4.41, 4.68], [1.51, 3.64, 7.41], [2.4, 0.31, 4.81], [2.18, 9.79, 7.31], [0.02, 2.55, 1.14], [3.15, 5.27, 0.8], [0.62, 8.63, 3.21], [3.28, 1.43, 0.87], [7.16, 0.46, 3.42], [6.73, 4.29, 0.85], [7.21, 6.18, 2.76], [5.5, 6.28, 0.97], [3.62, 2.43, 4.69], [1.22, 4.14, 9.74], [3.98, 0.65, 8.78], [8.63, 7.19, 8.85], [5.26, 4.78, 9.07], [9.46, 7.73, 6.71], [2.25, 9.27, 9.71], [3.54, 7.69, 0.91], [7.74, 9.55, 9.54], [9.04, 9.52, 5.05], [1.09, 2.72, 5.1], [8.54, 4.22, 2.43], [5.43, 0.8, 1.74], [5.25, 7.89, 6.51], [5.92, 2.45, 4.08], [5.42, 2.42, 9.99], [2.01, 6.74, 2.4], [6.18, 3.11, 6.52], [3.32, 3.17, 9.18], [7.47, 9.01, 7.2], [9.71, 4.74, 4.31], [0.32, 0.89, 3.52], [1.03, 6.78, 0.07], [0.97, 4.63, 1.96]], "Fe": [[7.48, 7.51, 0.87], [9.03, 5.08, 0.28], [4.45, 3.49, 2.05], [8.74, 7.01, 4.58], [2.38, 4.57, 3.79], [7.78, 2.15, 9.83], [4.81, 4.45, 4.73], [9.65, 8.63, 0.81], [7.08, 2.44, 2.11], [8.95, 0.89, 7.68], [2.07, 2.24, 2.75], [4.29, 6.15, 2.98], [1.13, 5.61, 5.92], [5.36, 9.06, 0.2], [6.21, 7.26, 8.61], [1.39, 8.13, 5.4], [4.65, 0.24, 6.41], [6.7, 8.77, 4.88], [3.84, 8.23, 4.36], [0.06, 5.41, 8.08], [2.65, 5.54, 8.4], [7.33, 1.19, 5.78], [9.09, 3.31, 6.38]]}}, "density": {"method": "The volume that VASP's r²SCAN gave after the learned potential's quench.", "known_error": "Against 31 measured amorphous metals it was 3% high on average, and its root-mean-square error in a change was 9%.", "g_per_cm3": 8.02}}